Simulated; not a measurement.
{"formula": "K2CaMgSb2", "space_group": "P-4m2", "property": "spin–orbit splittings at the band edges", "method": {"name": "r²SCAN with spin–orbit coupling", "program": "dft", "known_error": "In our tests on 11 semiconductors with no atom heavier than tellurium, r²SCAN's split-off energies were typically 5% under the measured ones (in Carrier and Wei, arXiv:cond-mat/0403409), while its gaps are usually too narrow, and its spin splittings have had only one test against measurement (Sakano et al., arXiv:1205.3005)."}, "notes": ["The bands, and so the gap, were made self-consistent with spin–orbit coupling, with no atom moved.", "The remaining notes are on the crystal's structure and ground state.", "The gap in r²SCAN+rVV10 is typically 20 to 30% too narrow, by our tests.", "With spin–orbit coupling a gap in r²SCAN+rVV10 is usually too narrow, so it needn't be nearer the real one than the gap without."], "structure": {"cell": {"a": 5.021, "c": 8.243}, "sites": [["K", "2g", 0, 0.5, 0.3586], ["Ca", "1a", 0, 0, 0], ["Mg", "1b", 0.5, 0.5, 0], ["Sb", "2g", 0, 0.5, 0.7927]], "relaxed_in": "r²SCAN+rVV10", "starting_structure": "a calculated one from the Open Quantum Materials Database"}, "values": {"r²SCAN_gap_without_the_coupling_eV": 1.86, "r²SCAN_gap_with_the_coupling_eV": 1.7, "valence_top_at": "Z", "conduction_bottom_at": "Γ", "valence_spin_splitting_meV": 0, "valence_spin_splitting_coefficient_α_eV_Å": "under 0.05", "conduction_spin_splitting_meV": 0, "conduction_spin_splitting_coefficient_α_eV_Å": 0.08}, "ground_state": {"method": "r²SCAN+rVV10", "program": "dft", "energy_above_hull_meV_per_atom": 12, "magnetic_order": "none"}, "notes_on_the_results": {"notes": ["Without the coupling, neither edge is a threefold level that lies clear of the other bands, so no split-off energy is given.", "Spins at the valence edge: the band's two branches lie within 1 meV of each other. Near Z they have no splitting that is linear in k, or one with a coefficient under 0.05 eV Å. The fit gives about 0.037, which is too small to be resolved here.", "Spins at the conduction edge: the band's two branches lie within 1 meV of each other. Near Γ they part by 2αk, with a linear coefficient α of 0.08 eV Å across [0 0 1] and next to nothing along it. The spins turn the opposite way to k as k goes round the point, in Dresselhaus's pattern. Their component along any one axis makes up at most 50% of their squared length, with each direction of k weighted by its splitting squared. Rashba's pattern makes up 0% of the spins' squared length, with the same weights."]}, "run_times": {"this_property": ["r²SCAN single point, 2 runs (6 atoms): 8 s (75 k-points) and 9 s (192 k-points) on 4 vCPUs (Intel Xeon).", "r²SCAN single point with band energies, 4 runs (6 atoms, 75 k-points): from 10 s (bands at 6 k-points) to 13 s (bands at 40 k-points) on 4 vCPUs (Intel Xeon), summing to 45 s.", "r²SCAN+SOC single point with band energies (6 atoms, 75 k-points, with a search for the band edges over many further k-points): 18 s on 16 vCPUs (Intel Xeon).", "Together these used 8.9 vCPU-minutes."]}}